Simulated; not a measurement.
{"formula": "Pd4Au4In", "space_group": "I4/mmm", "property": "relaxed structure and formation energy", "method": {"name": "r²SCAN", "program": "dft", "known_error": "On alloys and other crystals with few anions or none in our tests, it missed measured formation enthalpies by 0.05 eV per atom and volumes by 1.5% on average. Its competing phases and elements may have used any of our builds. Put on one zero, their energies agreed within 0.13 meV per atom in nine of ten, but about one magnetic run in fifty ended in another state."}, "notes": ["A learned potential took the relaxation's first steps, and DFT finished it. No distortion of lower symmetry was looked for, except any that an order of spins or orbitals brings, so the crystal may be unstable against one.", "The values with spin–orbit coupling rest on a further run, with no atom moved. All the others leave it out.", "The hull is built from a list of measured and predicted phases of these elements, in the same method. Most of those were relaxed by a learned potential and then loosely by DFT, which in a few left the potential's cell as it was.", "In our tests the cohesive energies of 22 transition metals missed by 0.4 eV per atom on average, and a compound carries its elements' errors in proportion.", "The states at the Fermi level are averaged over about 0.1 eV.", "The formation energy is relative to fcc Pd (ferromagnetic in r²SCAN, unlike the real metal; the moments lower that metal by about 10 meV per Pd atom), fcc Au and tetragonal In.", "Our list of phases has no other structure of this formula, so none was compared."], "values": {"formation_energy_eV_per_atom": -0.264, "energy_above_hull_meV_per_atom": 19, "cohesive_energy_eV_per_atom": 3.87, "band_gap_eV": 0.0, "states_at_fermi_level_per_eV_per_atom": 0.36, "unenhanced_sommerfeld_coefficient_mJ_per_K2_per_mol_of_atoms": 0.85, "density_g_per_cm3": 14.84, "volume_Å3_per_atom": 16.52, "magnetic_order": "none", "formation_energy_with_spin_orbit_eV_per_atom": -0.267, "band_gap_with_spin_orbit_eV": 0.0, "states_at_fermi_level_with_spin_orbit_per_eV_per_atom": 0.37, "dimensions_of_bonding": 3, "is_polar": false, "nearest_neighbours_Å": {"Pd–In": 2.82, "Pd–Au": 2.83}, "neighbours": {"Pd": "2 In at 2.82 Å, 6 Au (4 at 2.83 and 2 at 2.92 Å) and 4 Pd at 2.87 Å [cuboctahedron]", "Au": "6 Pd (4 at 2.83 and 2 at 2.92 Å), 5 Au (4 at 2.86 and 1 at 2.94 Å) and 1 In at 2.89 Å [cuboctahedron]", "In": "8 Pd at 2.82 Å and 4 Au at 2.89 Å [cuboctahedron]"}, "shortest_distances_of_other_pairs_Å": {"In–In": 3.92}, "lowest_mixture_of_other_formulas": [{"formula": "Pd4Au3In", "space_group": "I4/mmm", "share_of_atoms": 0.622, "formation_energy_eV_per_atom": -0.313, "structure_is_from": "Alexandria"}, {"formula": "Pd3Au8", "space_group": "C2/m", "share_of_atoms": 0.244, "formation_energy_eV_per_atom": -0.099, "structure_is_from": "Alexandria"}, {"formula": "Pd2AuIn", "space_group": "P4/mmm", "share_of_atoms": 0.133, "formation_energy_eV_per_atom": -0.478, "structure_is_from": "OQMD"}], "energy_above_that_mixture_meV_per_atom": 19}, "structure": {"cell": {"a": 8.713, "c": 3.917}, "sites": [["Pd", "8h", 0.3351, 0.3351, 0], ["Au", "8i", 0.3312, 0, 0], ["In", "2a", 0, 0, 0]], "relaxed_in": "r²SCAN", "before_relaxation": {"source": "a calculated one from the Alexandria database", "space_group": "I4/mmm", "cell": {"a": 8.741, "c": 4.005}, "sites": [["Pd", "8h", 0.3346, 0.3346, 0], ["Au", "8i", 0.3312, 0, 0], ["In", "2a", 0, 0, 0]]}}, "notes_on_the_results": {"notes": ["The relaxed crystal is itself among the listed phases, one from Alexandria.", "No lower state came from starting with parallel spins."]}, "run_times": {"relaxation_and_ground_state": ["The learned potential PET-MAD, first guess at the structure, which DFT may not use (9 atoms): 13 s on 4 vCPUs (Intel Xeon).", "r²SCAN single point, 5 runs (9 atoms): from 8 s (192 k-points, light settings) to 15 s (648 k-points) on 4 vCPUs (AMD EPYC), summing to 60 s.", "r²SCAN relaxation, 2 runs (9 atoms): 10 s (320 k-points, 6 steps) and 13 s (648 k-points, 5 steps) on 16 vCPUs (AMD EPYC).", "r²SCAN single point with band energies (9 atoms, 320 k-points, bands at 150 k-points): 11 s on 16 vCPUs (AMD EPYC).", "r²SCAN single point with density of states (9 atoms, 192 k-points, 1,536-point k-mesh for the density of states): 21 s on 4 vCPUs (AMD EPYC).", "r²SCAN+SOC single point with density of states (9 atoms, 192 k-points, 1,536-point k-mesh for the density of states): 28 s on 16 vCPUs (AMD EPYC).", "Together these used 23 vCPU-minutes."]}}